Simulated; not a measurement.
{"formula": "BaAg2F6", "space_group": "P-31m", "property": "a calculation that gave no result", "of": {"calculation": "the electrons' response", "settings": {"functional": "hse06"}}, "method": {"name": "the electrons' response in HSE06, for the crystal as relaxed in r²SCAN", "program": "dft"}, "notes": ["The remaining notes are on the crystal's structure and ground state.", "Without a U, r²SCAN can turn an insulating oxide or halide with moments into a metal.", "r²SCAN can give a metal moments that are too large, or that the real one lacks, and can choose the wrong order."], "caution": "The crystal's structure or ground state is in some doubt; see the notes after the results.", "structure": {"cell": {"a": 5.988, "c": 5.165}, "sites": [["Ag", "2c", "1/3", "2/3", 0], ["Ba", "1b", 0, 0, 0.5], ["F", "6k", 0.362, 0, 0.2133]], "relaxed_in": "r²SCAN", "starting_structure": "a calculated one from the Alexandria database"}, "ground_state": {"method": "r²SCAN", "program": "dft", "energy_above_hull_meV_per_atom": 109, "magnetic_order": "ferromagnetic", "kind_of_order_is_decided_in_this_method": false}, "notes_on_the_results": {"notes": ["It stopped with an error.", "The remaining notes are on the crystal's structure and ground state.", "The magnetic order is undecided, since the lowest states are too close to rank with confidence.", "The Ag ions lie on a symmetry axis and, by a rough count from the net moment, may have their d level partly filled, and no run started from a Jahn–Teller distortion that alternates from ion to ion. So r²SCAN could have missed a gap that needs such a distortion, or an order of the orbitals or charges."]}, "run_times": {"this_calculation": ["HSE06 single point (9 atoms, 80 k-points, spin-polarised): 41 s on 16 vCPUs (Intel Xeon).", "HSE06 DFPT permittivity and Born charges with their ground state, stopped by an error (9 atoms, 80 k-points, spin-polarised): 2.1 min on 32 vCPUs (Intel Xeon).", "Together these used 77 vCPU-minutes."]}}